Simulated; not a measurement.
{"formula": "BaGa2As2", "space_group": "P2_1/c", "property": "point defect", "of": {"defect": "N on As's site", "site": ["As", "4e", 0.2881, 0.1106, 0.9695]}, "method": {"name": "HSE06 supercell at one k-point, with the atoms held where r²SCAN+rVV10 left them after a search in PBEsol, and corrected for its size", "program": "VASP 6.6.1, with our DFT code for the band gap and the permittivities, and pydefect 0.10.1 for the correction", "known_error": "This sort of defect wasn't checked systematically, but donors' levels deeper than 0.1 eV were 0.3 eV from measured ones on average, and anion vacancies' 0.5 eV."}, "notes": ["Charges from +2 to −4 were calculated, in a supercell of 60 atoms whose images lie 9.9 Å apart. There, at one mean-value k-point, away from Γ, VASP relaxed 29 defect structures with PBEsol, and then, with r²SCAN+rVV10, the best at each charge that the defect held. A relaxation stops, often at its first step in the second functional, once it is predicted to gain under 4 meV more in the first or 8 meV in the second, and that gain is counted. One that runs out of steps may have up to 50 meV left. The size correction (after Kumagai and Oba) uses a static permittivity of 18 to 21 by axis. Of two sites it is on the one that is lowest at a charge of 0, by 0.15 eV in PBEsol. Its other charges were started only there, and on another site its levels may differ.", "An electron that might trap itself beside it wasn't sought. Only the nearest neighbours are listed, so longer bonds may be left out.", "The remaining notes are on the crystal's structure and ground state.", "The gap in r²SCAN+rVV10 is typically 20 to 30% too narrow, by our tests."], "caution": "Some of these results are doubtful; see the notes after them.", "structure": {"cell": {"a": 7.475, "b": 9.888, "c": 7.627, "beta": 115.39}, "sites": [["Ba", "4e", 0.0867, 0.1009, 0.2808], ["Ga", "4e", 0.4378, 0.0137, 0.7593], ["Ga", "4e", 0.4446, 0.7101, 0.8691], ["As", "4e", 0.2351, 0.6805, 0.0488], ["As", "4e", 0.2881, 0.1106, 0.9695]], "relaxed_in": "r²SCAN+rVV10", "starting_structure": "a measured one from the Crystallography Open Database"}, "values": {"host_band_gap_eV": 1.73, "stable_charges": [0, -2], "transition_levels": [{"charges": "0/-2", "above_valence_band_eV": 1.5, "below_conduction_band_eV": 0.23}]}, "ground_state": {"method": "r²SCAN+rVV10", "program": "our DFT code", "energy_above_hull_meV_per_atom": 0, "magnetic_order": "none"}, "notes_on_the_results": {"notes": ["VASP then ran HSE06 on five of the defect's structures and on the perfect cell, with the atoms held. Those are the states that were stable in r²SCAN or might become so, and the hybrid hasn't tested any other charge. The valence-band top is the perfect cell's highest level, moved by r²SCAN's step from its k-point to the true top, and the gap of 1.7 eV is HSE06's by our DFT code.", "As the Fermi level rises through the gap, the defect's charge goes from 0 to −2. (0/−2) lies 1.50 eV above the valence-band top and 0.23 eV below the conduction-band bottom. It takes more than one electron at once (negative U), and there the charge −1 lies 0.13 eV higher. No positive state was found to be stable in the gap.", "Counting from the valence-band top, the study from r²SCAN+rVV10's energies, in the same gap, has (0/−2) at 1.41 eV.", "At a charge of 0, it has 3 Ga at 2.04 Å, where As had 3 Ga at 2.51 to 2.56 Å, and lies 0.4 Å off the site. At a charge of −2, it has 3 Ga at 1.99 to 2.10 Å, where As had 3 Ga at 2.51 to 2.56 Å, and lies 0.8 Å off the site, and one Ga atom has moved 1.0 Å towards the defect's site.", "That near the conduction-band bottom, and at so high a charge, (0/−2) may not lie in the gap at all, given the error of the correction for the cell's size.", "The remaining notes are on the crystal's structure and ground state.", "Learned potentials relaxed some other structures of this formula and put them higher, and DFT didn't calculate them, so one may still be lower."]}, "run_times": {"this_property": ["Our DFT code, r²SCAN single point, 2 runs (20 atoms): 14 s (3×3×3 k-mesh) and 37 s (90 k-points) on 4 vCPUs.", "Our DFT code, r²SCAN single point with band energies, 4 runs (20 atoms): from 20 s (3×3×3 k-mesh, bands at 26 k-points) to 63 s (3×3×3 k-mesh, bands at 44 k-points) on 4 vCPUs, summing to 2.4 min.", "Our DFT code, r²SCAN single point with band energies, 2 runs (20 atoms, 3×3×3 k-mesh): 9 s (bands at 17 k-points) and 13 s (bands at 44 k-points) on 16 vCPUs (AMD EPYC).", "Our DFT code, HSE06 single point with band energies (20 atoms, 3×3×3 k-mesh, bands at 4 k-points): 3.0 min on 32 vCPUs (AMD EPYC).", "Our DFT code, r²SCAN DFPT Γ-point phonons, permittivity and Born charges with their ground state (20 atoms, 45 k-points, 144-point k-mesh for the density and further k-points of its own for the field's response): 14 s on one H100 GPU.", "pydefect, finite-size charge corrections, 32 runs: 2 to 3 s each on 4 vCPUs (AMD EPYC), summing to 84 s.", "Its runs, timed or not, include those on the perfect crystal, and the semilocal search for the defect's structures."]}}